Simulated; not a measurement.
{"formula": "CaLa3Al2", "space_group": "Pmc2_1", "property": "orbital make-up of the electronic states", "method": {"name": "r²SCAN, with Löwdin's projections of the states", "program": "our DFT code", "known_error": "In our tests on 61 crystals, our DFT code and VASP agreed within 0.05 eV on a centre and 1 point on a share nine times in ten, but another choice of orbitals often changes a share by 10 to 60% of itself, and typically moves a centre by 0.1 eV, or by 0.3 for an early metal's d and 0.7 for a metal's p."}, "notes": ["Our DFT code projects the states on free atoms' orbitals, made orthogonal by Löwdin's method, and our own script averages over energy, so counts and shares are approximate.", "A shell's centre is the mean energy of the middle 80% of its filled states, over all its element's atoms, and its marks are the means around their 10% and 90% points. Its count includes its share of the bonds, so a formally empty shell has one too.", "Energies are from the Fermi level, and states are counted down to −12 eV, or −17 for La 5d and Al 3p. A shell may have gaps between its marks, so its centre is a mean and needn't be a level. Weight in a distant band can pull a mark far out, and the centre too.", "Densities of states are of both spins, and are converged to about 5%, except beside narrow peaks and in dips. Those at the Fermi level are averaged over about 0.1 eV, so beside a steep edge they take in its tail.", "The rest of the states lies in shells that aren't named, such as most elements' outer s, or in no orbital, as between the atoms. Most metals' empty p shells aren't projected on, so their neighbours' counts and shares take in part of that weight.", "The empty d shell of Ca is projected on for the shares, and not for the counts.", "The d shells of Ca and La are wide enough to take in part of the neighbours' states, so their weight in the filled states and at the Fermi level can be too high.", "The f shell of La is empty in the free atom, so its count is mixed in from other states, and its weight in the filled states and at the Fermi level depends much on the projection."], "caution": "The crystal's structure or ground state is in some doubt; see the notes after the results.", "values": {"filled_shells": {"La 5d": {"electrons_per_atom": 2.3, "centre_eV": -1.39, "lower_mark_eV": -4.0, "upper_mark_eV": -0.3}, "La 4f": {"electrons_per_atom": 0.1, "centre_eV": -0.87, "lower_mark_eV": -2.6, "upper_mark_eV": -0.1}, "Al 3p": {"electrons_per_atom": 2.3, "centre_eV": -1.25, "lower_mark_eV": -2.2, "upper_mark_eV": -0.5}}, "states_at_the_fermi_level_per_eV_per_atom": 0.93, "mean_states_per_eV_per_atom_in_ranges_from_the_fermi_level": {"−1.5 to 0 eV": 0.96, "−0.3 to 0 eV": 0.61, "0 to 0.3 eV": 1.03, "0 to 1.5 eV": 1.14}, "shares_at_the_fermi_level_percent": {"La 5d": 67, "Al 3p": 14, "La 4f": 6, "Ca 3d": 5, "the rest": 7}, "states_at_the_fermi_level_per_eV_per_atom_of_its_element": {"Ca 3d": 0.27, "La 5d": 1.25, "La 4f": 0.12, "Al 3p": 0.4}}, "structure": {"cell": {"a": 5.427, "b": 9.698, "c": 6.973}, "sites": [["Ca", "2a", 0, 0.026, 0], ["La", "2a", 0, 0.3294, 0.2839], ["La", "2b", 0.5, 0.1677, 0.7317], ["La", "2b", 0.5, 0.4646, 0.0153], ["Al", "2a", 0, 0.3402, 0.7743], ["Al", "2b", 0.5, 0.1569, 0.2419]], "relaxed_in": "r²SCAN", "starting_structure": "a calculated one from the Alexandria database"}, "ground_state": {"method": "r²SCAN", "program": "our DFT code", "energy_above_hull_meV_per_atom": 30, "magnetic_order": "ferromagnetic", "kind_of_order_is_decided_in_this_method": false}, "notes_on_the_results": {"notes": ["Within 1.5 eV of the Fermi level the density of states, per eV and atom and averaged over about 0.1 eV, is highest (2.04) at the upper end of that range. Within 1.5 eV of the Fermi level it is lowest (0.43) at −0.25 eV.", "The remaining notes are on the crystal's structure and ground state.", "The magnetic order is undecided, since the lowest states are too close to rank with confidence. DFT often gives a metal weak moments that the real one lacks, so this one's may not be real."]}, "run_times": {"this_property": ["Our DFT code, r²SCAN single point with density of states, 6 runs (12 atoms, 840-point k-mesh for the density of states, spin-polarised): from 3.2 min (140 k-points) to 6.0 min (480 k-points) on 16 vCPUs (AMD EPYC), summing to 25 min.", "Of these, the runs added for the analysis of the shells (methods run: r²SCAN) used 3.4 vCPU-hours.", "Of these, the runs added for the analysis of the Fermi level (methods run: r²SCAN) used 3.3 vCPU-hours.", "A calculation may also rest on runs that weren't added for it."]}}